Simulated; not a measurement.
{"title": "A matched pair for the selective deposition of Mo: MoCl₅, with Hacac as the inhibitor, on TiN(100) and on SiO₂", "precursor": "MoCl₅ [molybdenum pentachloride]", "inhibitor": "Hacac [acetylacetone (enol)]", "co-reactant": "H₂ [hydrogen]", "series": ["Selective deposition: MoCl₅ [molybdenum pentachloride], after Hacac [acetylacetone (enol)], on two surfaces. The first is each member in turn, and the second is amorphous SiO₂ with 4.1 OH per nm²", "Selective deposition: each precursor, after Hacac [acetylacetone (enol)], on two surfaces. The first is bare TiN(100), and the second is amorphous SiO₂ with 4.1 OH per nm²", "Selective deposition: MoCl₅ [molybdenum pentachloride], after each inhibitor, on two surfaces. The first is bare TiN(100), and the second is amorphous SiO₂ with 4.1 OH per nm²"], "method": "Plane-wave PAW DFT, on periodic slabs. Learned potentials quenched any glass and proposed the poses and paths, and r²SCAN+rVV10 refined the lowest, so it gives the structures, bond lengths and charges. The other functionals' energies are single points on those structures, with hybrids only where the slab has a gap. A lower pose or path may exist, and only a few sorts of first reaction were searched. On a layer those were up to three sorts at what is left of the surface, and one attack on the inhibitor.", "known_errors": "Such calculations failed our test of whether they predict a measured selectivity. A kinetic rule, which we fixed beforehand, turned their energies into a call of growth on one surface, on the other, or with no selectivity. It was right for 22 of 50 published cases (44%), where always saying “no selectivity” is right for 25. Of the 25 selective cases it got 6 and had 3 backwards, and it called 9 of the other 25 selective. Where all the functionals agreed it was right for 19 of 38. On 24 further cases it got 11, as does that same guess. This tests the slabs, the energies and that rule together, and says nothing of any one energy's accuracy. The simpler comparisons of rates that are given here weren't tested themselves, and neither they nor the methods' agreement should be read as a forecast of whether or where a film grows. Each surface is one small, ideal patch, which is taken to stay as it is. A rate is that of the most reactive site that was found, however scarce, so a face with few such sites can seem as reactive as one with many. Steps, grain boundaries, dirt, later reactions, the precursor's decomposition in the gas and the growth of nuclei are left out, so a ratio of first steps' rates isn't a film's selectivity. This method's transition states missed our check against measurements: r²SCAN+rVV10 put 18 of 19, mostly of small molecules on silicon and metals, lower against the gas than experiments do, and was off by 0.38 eV on average (76% of their mean size, or 3.7 decades in a rate at 250 °C), and rev-vdW-DF2 by 0.30 eV (59%). A second check judged r²SCAN+rVV10's mean errors by pass marks that we fixed beforehand. Its measurements are mostly of small molecules, and its desorptions mostly of weakly bound ones, near 200 K. The 55 free-energy barriers to desorption from metals were 22% off, mostly too high, which passes, but is no better than guessing one value for all (rev-vdW-DF2 was 30% off, mostly too low, and misses). Without Au and Ag r²SCAN+rVV10's error is 32%, which would miss. The 31 on bare oxides and graphite were 18% off, which passes (rev-vdW-DF2 was 29% off, and misses). The 20 prefactors of desorption were 1.5 decades off, mostly too high, which only just passes, but is no better than guessing one value for all. The 16 free-energy barriers to a first reaction on metals were 26% off, mostly too low, which misses (rev-vdW-DF2 was 26% off, mostly too low, and misses). The 14 free-energy barriers to a layer's decomposition on metals were 51% off, mostly too high, which misses, and is no better than guessing one value for all (rev-vdW-DF2 was 50% off, and misses). The worst was four times too high, in a perfect layer that left its fragments no free site, and 3 more layers gave no value. The 10 chances that a precursor reacts at a collision were 4.2 decades off, too high in 8, which misses, and is no better than guessing one value for all (rev-vdW-DF2 was 4.0 decades off, too high in 8, and misses). About half of those references are our estimates from the dose that saturates a face, whereas the calculation is for its best site. The 12 chances that H₂ or CH₄ reacts at a collision with a metal were 1.6 decades off, too high in 12, which passes (rev-vdW-DF2 was 1.0 decades off, too high in 10, and passes). The 43 full layers' densities were 27% off, which misses. On metals the outcome was right for 42 of 43 molecules that react on heating, and 18 of 27 that leave whole, which misses. Another 5 of its slowest cases hadn't ended. No rate was checked for a precursor of Mo, Ru or Hf, on a native oxide, or for any precursor on a layer. The SiO₂ slab isn't in its lowest form. The values here count from the slab as it was prepared, unless they say otherwise.", "definitions": "Energies are electronic ones, in eV, with no zero-point term. A binding energy, a top and a reaction energy count from the surface and the molecule apart, and are negative where they lie lower. A reaction's top is its highest saddle, or what stands in for one, and its products may lie higher still. Its barrier is that top above the whole molecule's bound state, as it's given. No barrier was searched between that state and the gas or a path's start, so the desorption barrier is taken as the binding's size. A reaction's values are those of the site where its path was followed, and its product may lie lower at another. A table of the fastest reaction's rates takes each method's own fastest at each temperature. But on a layer each reaction's way in from the gas was followed too, and gives the top where it's the harder step. A layer's loss counts from the intact layer, with any co-reactant apart. It's that of one of the better-held molecules, so a weaker one may go sooner, and the last ones later. A method that has no value for it is given r²SCAN+rVV10's in the fates. Those and the uptakes are a freshly dosed layer's, before any co-reactant. A star marks what is bound to the surface, and ·H a molecule or ligand that has taken up a hydrogen.", "rates": {"about": "Rates are by transition-state theory, from each named method's energies on r²SCAN+rVV10's structures, with a value for each temperature. The spread is the range of the methods' logarithms. rev-vdW-DF2 and optB88-vdW are close kin, so their agreement shows little. Gases are ideal, with their translation, rigid rotation, symmetry number and spin. Calculated vibrations are r²SCAN+rVV10's harmonic ones, of the whole molecule and of the surface's light atoms that it engages. A small imaginary one counts as real, and any under 50 cm⁻¹ is raised to that. Vibrations from the clean face are r²SCAN+rVV10's harmonic ones for the same sort of state without the inhibitor, so they leave out any entropy that crowding takes. Estimated vibrations come from a rule of ours, which turns a gas's rigid motions into soft vibrations and is fitted to calculated ones, so their prefactors are only typical ones. On 919 calculated states, most of them outside that fit, it misses the free energy's thermal part by 12% on average (about 13-fold in a rate at 280 °C), and by far more with bulky ligands, so it's shifted to match a like calculated state where there is one. Every site is taken to cover 0.2 nm², to match the calculated one, to ignore its neighbours and to trap each molecule that strikes it while it's empty. Desorption follows from that by detailed balance. “At once” marks a constant over kT/h, about 10¹³ s⁻¹, where this theory fails and no spread is given. A reaction's rate is how fast an unreacted site is converted for good, if that were its only reaction. A product can fall back until its by-product leaves, or until a further step uses it up, which is assumed to take a second. Only the time that a site spends unreacted is counted, so a rate can exceed that step's. A layer's group that leaves as a molecule counts as lost only once it's in the gas. An H atom that splits off an arriving molecule on a metal is assumed not to return. The rate includes the wait for a molecule, so it can't exceed the collisions, and methods that all reach that limit may still differ on the barrier. Tunnelling, other conformers and a weakly bound molecule's free gliding are left out, so the spread isn't the whole error. These are single steps on an ideal face, and not rates of growth.", "celsius": [250, 400, 550], "pressures_Pa": {"precursor": 10, "inhibitor": 100, "co-reactant": 100}}, "surfaces": {"TiN(100)": {"is": "bare TiN(100)", "work_function_eV": {"r²SCAN+rVV10": 2.79}}, "SiO₂": {"is": "amorphous SiO₂ with 4.1 OH per nm²", "note": "This is one patch of 1.5 nm² of one glass, whose sites differ from each other and from other patches'. It has strained small rings, and hollows about 5 Å deep.", "slab's_band_edges_from_the_vacuum_eV": {"r²SCAN+rVV10": {"highest_filled": -8.15, "lowest_empty": -1.93}, "HSE06-D3(BJ)": {"highest_filled": -9.09, "lowest_empty": -1.75}}}}, "precursor_on_the_clean_surfaces": {"TiN(100)": {"cell": "1.16 nm², 104 atoms before the gas, 3×3 k-points and 510 eV", "whole_molecule": {"held_by": "4 bonds between its Cl and the face's Ti and 1 bond between its Mo and the face's N", "shortest_distances_Å": {"its Cl to the face's Ti": 2.42, "its Mo to the face's N": 2.23}, "its_most_stretched_bond": "Mo–Cl, by 10%", "bader_charge_of_the_bound_molecule_e": -1.43, "binding_energy_eV": {"r²SCAN+rVV10": -6.57, "rev-vdW-DF2": -5.69, "optB88-vdW": -5.89, "spread": "0.88 eV (13%)"}, "vibrations": "calculated", "desorption": {"log10_prefactor_per_second_at_400_C": 18.9, "log10_rate_constant_per_second": {"r²SCAN+rVV10": [-43.1, -29.3, -20.5], "rev-vdW-DF2": [-34.6, -22.7, -15.1], "optB88-vdW": [-36.6, -24.2, -16.4], "spread": [8.5, 6.6]}}}, "fastest_reaction_by_r²SCAN+rVV10_at_400_C": {"equation": "MoCl₅ → MoCl₄* + Cl*", "doubts": ["Some of these results are doubtful; see the notes after them."], "sort": "scission of its Mo–Cl bond", "lengths_at_its_top_Å": {"Mo–Cl, parting": 3.46}, "bader_charge_of_the_gas's_atoms_at_its_end_e": -1.78, "barrier_eV": {"r²SCAN+rVV10": 0.94, "rev-vdW-DF2": 0.86, "optB88-vdW": 0.83, "spread": "0.11 eV (12%)"}, "top_eV": {"r²SCAN+rVV10": -5.63, "rev-vdW-DF2": -4.83, "optB88-vdW": -5.07, "spread": "0.80 eV (14%)"}, "reaction_energy_eV": {"r²SCAN+rVV10": -6.79, "rev-vdW-DF2": -5.97, "optB88-vdW": -6.19, "spread": "0.82 eV (12%)"}, "vibrations": "calculated", "log10_prefactor_per_second_at_400_C": 12.8, "notes_on_the_results": {"doubts": ["By r²SCAN+rVV10 at 400 °C its product mostly falls back, so its rate rests on the assumed further step, and would be higher if that is quicker."]}}, "log10_rate_of_the_fastest_reaction_per_site_per_second": {"r²SCAN+rVV10": [2.2, 1.7, 1.4], "rev-vdW-DF2": [2.8, 2.2, 1.8], "optB88-vdW": [2.9, 2.3, 1.9], "spread": [0.7, 0.6, 0.5]}}, "SiO₂": {"cell": "1.45 nm², 101 atoms before the gas, 1×1 k-points and 540 eV", "whole_molecule": {"held_by": "1 bond between its Mo and the face's O and 1 hydrogen bond between its Cl and the face's H", "shortest_distances_Å": {"its Mo to the face's O": 2.28, "its Cl to the face's H": 2.11}, "bader_charge_of_the_bound_molecule_e": -0.04, "binding_energy_eV": {"r²SCAN+rVV10": -1.08, "rev-vdW-DF2": -0.9, "optB88-vdW": -1.18, "HSE06-D3(BJ)": -1.15, "spread": "0.28 eV (26%)"}, "vibrations": "calculated", "desorption": {"log10_prefactor_per_second_at_400_C": 17.6, "log10_rate_constant_per_second": {"r²SCAN+rVV10": [8.3, 10.4, 11.7], "rev-vdW-DF2": [10.0, 11.7, 12.8], "optB88-vdW": [7.4, 9.7, 11.1], "HSE06-D3(BJ)": [7.6, 9.9, 11.3], "spread": [2.6, 2.0, 1.7]}}}, "fastest_reaction_by_r²SCAN+rVV10_at_400_C": {"equation": "O–H* + MoCl₅ → O–MoCl₄* + HCl", "doubts": ["Some of these results are doubtful; see the notes after them."], "sort": "exchange of its Cl with the face's O–H", "lengths_at_its_top_Å": {"O–H, parting": 1.83, "H–Cl, forming": 1.31, "Mo–O, forming": 1.96}, "barrier_eV": {"r²SCAN+rVV10": 0.66, "rev-vdW-DF2": 0.6, "optB88-vdW": 0.56, "HSE06-D3(BJ)": 0.64, "spread": "0.10 eV (15%)"}, "top_eV": {"r²SCAN+rVV10": -0.41, "rev-vdW-DF2": -0.31, "optB88-vdW": -0.62, "HSE06-D3(BJ)": -0.51, "spread": "0.31 eV (76%)"}, "reaction_energy_with_the_by_product_in_the_gas_eV": {"r²SCAN+rVV10": -0.2, "rev-vdW-DF2": -0.15, "optB88-vdW": -0.4, "HSE06-D3(BJ)": -0.35, "spread": "0.25 eV (125%)"}, "the_same_with_the_product_settled_to_a_lower_form_which_the_rates_do_not_use_eV": {"r²SCAN+rVV10": -0.67, "rev-vdW-DF2": -0.5, "optB88-vdW": -0.65, "HSE06-D3(BJ)": -0.72, "spread": "0.22 eV (33%)"}, "desorption_barrier_of_the_by_product_eV": {"r²SCAN+rVV10": 0.34, "rev-vdW-DF2": 0.31, "optB88-vdW": 0.4, "HSE06-D3(BJ)": 0.37, "spread": "0.09 eV (26%)"}, "vibrations": "calculated", "log10_prefactor_per_second_at_400_C": 13.3, "notes_on_the_results": {"doubts": ["Another proposed path, which might be lower, came to nothing in DFT."]}}, "log10_rate_of_the_fastest_reaction_per_site_per_second": {"r²SCAN+rVV10": [3.1, 2.3, 1.8], "rev-vdW-DF2": [2.2, 1.6, 1.2], "optB88-vdW": [4.1, 3.7, 3.1], "HSE06-D3(BJ)": [3.8, 3.0, 2.4], "spread": [1.9, 2.1, 1.9]}, "other_reactions": [{"equation": "MoCl₅ → MoCl₄* + Cl*", "no_result": "DFT followed it, but its top, its product or its rate was unsound, so its values are left out. As calculated it wasn't clearly faster than those that are given, though it might be."}]}}, "inhibitor_on_the_clean_surfaces": {"TiN(100)": {"cell": "1.16 nm², 104 atoms before the gas, 3×3 k-points and 540 eV", "whole_molecule": {"held_by": "2 bonds between its O and the face's Ti and 1 bond between its C and the face's Ti", "shortest_distances_Å": {"its O to the face's Ti": 1.99, "its C to the face's Ti": 2.27}, "its_most_stretched_bond": "C–O, by 14%", "bader_charge_of_the_bound_molecule_e": -1.17, "binding_energy_eV": {"r²SCAN+rVV10": -2.19, "rev-vdW-DF2": -1.7, "optB88-vdW": -1.95, "spread": "0.49 eV (22%)"}, "vibrations": "calculated", "desorption": {"log10_prefactor_per_second_at_400_C": 19.6, "log10_rate_constant_per_second": {"r²SCAN+rVV10": [-0.6, 4.0, 6.8], "rev-vdW-DF2": [4.1, 7.6, 9.7], "optB88-vdW": [1.8, 5.8, 8.3], "spread": [4.7, 3.6, 2.9]}}}, "fastest_reaction_by_r²SCAN+rVV10_at_400_C": {"equation": "Hacac → acac* + H*, by O–H scission, with the H going to the face's N", "doubts": ["Some of these results are doubtful; see the notes after them."], "sort": "scission of its O–H bond at the face's N", "lengths_at_its_top_Å": {"O–H, parting": 1.14, "H–N, forming": 1.37}, "bader_charge_of_the_gas's_atoms_at_its_end_e": -0.5, "barrier_eV": {"r²SCAN+rVV10": 0.93, "rev-vdW-DF2": 0.78, "optB88-vdW": 0.86, "spread": "0.15 eV (16%)"}, "top_eV": {"r²SCAN+rVV10": -1.26, "rev-vdW-DF2": -0.92, "optB88-vdW": -1.09, "spread": "0.34 eV (27%)"}, "vibrations": "calculated", "log10_prefactor_per_second_at_400_C": 14.4, "notes_on_the_results": {"doubts": ["By r²SCAN+rVV10 at 400 °C its H could return within a second, so its rate holds only if that H is carried off."]}}, "other_reactions": [{"equation": "Hacac → C₅H₇O₂* + H*, by C–H scission, with the H going to the face's N", "notes_on_the_results": {"doubts": ["At 400 °C its product mostly falls back."]}}]}, "SiO₂": {"cell": "1.45 nm², 101 atoms before the gas, 1×1 k-points and 540 eV", "whole_molecule": {"held_by": "1 hydrogen bond between its O and the face's H", "shortest_distances_Å": {"its O to the face's H": 1.67}, "bader_charge_of_the_bound_molecule_e": 0.05, "binding_energy_eV": {"r²SCAN+rVV10": -1.15, "rev-vdW-DF2": -1.07, "optB88-vdW": -1.32, "HSE06-D3(BJ)": -1.18, "ωB97M-V": -1.15, "spread": "0.25 eV (22%)"}, "vibrations": "calculated", "desorption": {"log10_prefactor_per_second_at_400_C": 17.9, "log10_rate_constant_per_second": {"r²SCAN+rVV10": [7.9, 10.2, 11.5], "rev-vdW-DF2": [8.7, 10.8, 12.1], "optB88-vdW": [6.3, 8.9, 10.5], "HSE06-D3(BJ)": [7.6, 9.9, 11.4], "ωB97M-V": [7.9, 10.2, 11.6], "spread": [2.4, 1.9, 1.6]}}}, "fastest_reaction_by_r²SCAN+rVV10_at_400_C": {"equation": "OH* + Hacac → acac* + H₂O", "doubts": ["Some of these results are doubtful; see the notes after them."], "sort": "condensation of its O–H with the face's O–H group", "lengths_at_its_top_Å": {"O–H, parting": 1.37, "Si–O, parting": 1.82, "H–O, forming": 1.07, "Si–O, forming": 1.77}, "barrier_eV": {"r²SCAN+rVV10": 1.35, "rev-vdW-DF2": 1.36, "optB88-vdW": 1.5, "HSE06-D3(BJ)": 1.45, "ωB97M-V": 1.43, "spread": "0.15 eV (11%)"}, "top_eV": {"r²SCAN+rVV10": 0.2, "rev-vdW-DF2": 0.3, "optB88-vdW": 0.18, "HSE06-D3(BJ)": 0.27, "ωB97M-V": 0.28, "spread": "0.12 eV (60%)"}, "desorption_barrier_of_the_by_product_eV": {"r²SCAN+rVV10": 0.53, "rev-vdW-DF2": 0.36, "optB88-vdW": 0.45, "HSE06-D3(BJ)": 0.33, "ωB97M-V": 0.49, "spread": "0.20 eV (38%)"}, "vibrations": "calculated", "log10_prefactor_per_second_at_400_C": 11.8, "notes_on_the_results": {"doubts": ["A stretch of its way has no located saddle, and a higher one may lie there."]}}, "other_reactions": [{"equation": "Hacac → acac* + H*, by O–H scission, opening one of the face's Si–O bonds", "notes_on_the_results": {"doubts": ["At 400 °C its product mostly falls back."]}}]}}, "inhibitor_layers": {"TiN(100)": {"form": "a layer of C₅H₇O₂ from Hacac, held by O–Ti bonds (Hacac → C₅H₇O₂* + ½ H₂)", "doubts": ["Some of these results are doubtful; see the notes after them."], "molecules_in_the_cell": 6, "molecules_per_nm2": 3.4, "height_Å": 5.0, "bonds_to_the_face": {"O–Ti": {"for_each_molecule": 2.0, "mean_Å": 1.98}}, "share_of_the_face_hidden_from_above": 0.95, "widest_opening_from_above_Å": 0.7, "widest_opening_with_one_missing_Å": 2.2, "energy_of_adding_the_first_eV": {"r²SCAN+rVV10": -2.22, "rev-vdW-DF2": -1.87, "optB88-vdW": -2.12, "spread": "0.35 eV (16%)"}, "loss_by_H₂": {"equation": "C₅H₇O₂* + H₂ → Hacac + H*", "top_eV": {"r²SCAN+rVV10": 0.98, "rev-vdW-DF2": 1.19, "optB88-vdW": 1.18, "spread": "0.21 eV (21%)"}, "reaction_energy_with_the_by_product_in_the_gas_eV": {"r²SCAN+rVV10": 2.23, "rev-vdW-DF2": 1.91, "optB88-vdW": 2.25, "spread": "0.34 eV (15%)"}, "vibrations": "calculated", "log10_rate_per_molecule_per_second": {"r²SCAN+rVV10": [-11.6, -6.8, -4.0], "rev-vdW-DF2": [-9.2, -6.4, -4.7], "optB88-vdW": [-11.8, -7.1, -4.7], "spread": [2.6, 0.7, 0.7]}}, "notes_on_the_results": {"doubts": ["The program warned of the cell with 3 molecules (density in vacuum).", "The program warned of the cell with 4 molecules (density in vacuum).", "The program warned of the cell with 5 molecules (density in vacuum).", "The program warned of the cell with 7 molecules (density in vacuum).", "The program warned of the layer with a hole (density in vacuum)."]}}, "SiO₂": {"doubts": ["Some of these results are doubtful; see the notes after them."], "molecules_in_the_cell": 1, "molecules_per_nm2": 0.7, "height_Å": 4.3, "bonds_to_the_face": {"O–Si": {"for_each_molecule": 2.0, "mean_Å": 1.82}}, "hydrogen_bonds": {"the face's O–H to its O": {"for_each_molecule": 1.0, "mean_Å": 1.97}}, "share_of_the_face_hidden_from_above": 0.24, "widest_opening_from_above_Å": 8.0, "face's_protons_left_in_the_cell": {"O–H": 7}, "energy_of_adding_the_first_eV": {"r²SCAN+rVV10": -1.19, "rev-vdW-DF2": -1.0, "optB88-vdW": -1.19, "HSE06-D3(BJ)": -1.16, "ωB97M-V": -1.25, "spread": "0.25 eV (21%)"}, "notes_on_the_results": {"doubts": ["By r²SCAN+rVV10 this form wouldn't be taken up in 100 s at 100 Pa and then stay for a second, between 100 and 300 °C, so the layer may not form.", "The layer that we call full hides 24% of the face, not counting the face's own groups, and has an opening 8.0 Å wide. One more molecule can be added, and only our criterion on its energy stops the layer there."]}}}, "precursor_on_a_full_layer": {"TiN(100)": {"cell": "1.78 nm², with 244 atoms in the slab and its layer, 2×2 k-points and a cutoff of 540 eV", "doubts": ["Some of these results are doubtful; see the notes after them."], "whole_molecule": {"held_by": "the charge that it has traded with the surface, with no bond or hydrogen bond, going by distances", "shortest_distances_Å": {"its Cl to an inhibitor's H": 2.6}, "height_of_its_Mo_above_the_undisturbed_layer's_highest_heavy_atom_Å": 3.1, "bader_charge_of_the_bound_molecule_e": -0.91, "binding_energy_eV": {"r²SCAN+rVV10": -2.45, "rev-vdW-DF2": -1.88, "optB88-vdW": -2.14, "spread": "0.57 eV (23%)"}, "vibrations": "estimated", "desorption": {"log10_prefactor_per_second_at_400_C": 16.8, "log10_rate_constant_per_second": {"r²SCAN+rVV10": [-0.4, 2.7], "rev-vdW-DF2": [0.1, 3.8, 6.2], "optB88-vdW": [-2.4, 1.9, 4.6]}}}, "fastest_reaction_by_r²SCAN+rVV10_at_400_C": {"equation": "MoCl₅ → MoCl₄* + Cl*", "doubts": ["Some of these results are doubtful; see the notes after them."], "sort": "scission of its Mo–Cl bond", "lengths_at_its_top_Å": {"Mo–Cl, parting": 2.77}, "barrier_eV": {"r²SCAN+rVV10": 1.01, "rev-vdW-DF2": 1.47, "optB88-vdW": 1.36, "spread": "0.46 eV (46%)"}, "top_eV": {"r²SCAN+rVV10": -1.43, "rev-vdW-DF2": -0.41, "optB88-vdW": -0.78, "spread": "1.02 eV (71%)"}, "reaction_energy_eV": {"r²SCAN+rVV10": -2.18, "rev-vdW-DF2": -1.46, "optB88-vdW": -1.79, "spread": "0.72 eV (33%)"}, "vibrations": "from the clean face and estimated", "log10_prefactor_per_second_at_400_C": 10.8, "notes_on_the_results": {"doubts": ["By r²SCAN+rVV10 at 400 °C its product mostly falls back, so its rate rests on the assumed further step, and would be higher if that is quicker.", "Its product has a MoCl₄ with no bond to the face or the layer. Whether that would stay wasn't calculated."]}}, "note_on_the_rates": "They take the molecule to wait as the bound ion, whose coverage isn't known. An empty site's rate, which is an upper limit, has a log10 of 0.5 at 400 °C in r²SCAN+rVV10.", "log10_rate_of_the_fastest_reaction_per_site_per_second": {"r²SCAN+rVV10": [-4.5, -3.9, -3.6], "rev-vdW-DF2": [-6.0, -6.6], "optB88-vdW": [-4.5, -4.7]}, "notes_on_the_results": {"doubts": ["The bound precursor is partly or wholly an ion, with no bond to the face or the layer. Such ions repel, so this binding holds only for about one to a cell, and doesn't show that they would fill the sites. No hybrid checked that transfer of charge, which semilocal functionals tend to overstate."]}}, "SiO₂": "It wasn't calculated, since this layer isn't shown to stay at any of these temperatures, by any of the methods."}, "precursor_on_a_layer_with_one_molecule_missing": {"TiN(100)": {"cell": "1.78 nm², with 230 atoms in the slab and its layer, 2×2 k-points and a cutoff of 540 eV", "not_searched": ["No further reaction was searched, since in the learned potential the precursor reacts freely with the face itself."], "whole_molecule": {"held_by": "bonding of its Cl to the face's Ti", "shortest_distances_Å": {"its Cl to the face's Ti": 2.45}, "height_of_its_Mo_above_the_undisturbed_layer's_highest_heavy_atom_Å": -0.3, "bader_charge_of_the_bound_molecule_e": -1.52, "binding_energy_eV": {"r²SCAN+rVV10": -3.8, "rev-vdW-DF2": -2.55, "optB88-vdW": -2.95, "spread": "1.25 eV (33%)"}, "vibrations": "estimated", "desorption": {"log10_prefactor_per_second_at_400_C": 19.3, "log10_rate_constant_per_second": {"r²SCAN+rVV10": [-16.5, -8.5, -3.4], "rev-vdW-DF2": [-4.4, 0.9, 4.2], "optB88-vdW": [-8.4, -2.2, 1.7], "spread": [12.1, 9.4, 7.6]}}}, "fastest_reaction_by_r²SCAN+rVV10_at_400_C": {"equation": "MoCl₅ → MoCl₄* + Cl*", "doubts": ["Some of these results are doubtful; see the notes after them."], "sort": "scission of its Mo–Cl bond", "lengths_at_its_top_Å": {"Mo–Cl, parting": 2.47}, "barrier_eV": {"r²SCAN+rVV10": 0.39, "rev-vdW-DF2": 0.33, "optB88-vdW": 0.34, "spread": "0.06 eV (15%)"}, "top_eV": {"r²SCAN+rVV10": -3.4, "rev-vdW-DF2": -2.22, "optB88-vdW": -2.62, "spread": "1.18 eV (35%)"}, "reaction_energy_eV": {"r²SCAN+rVV10": -5.31, "rev-vdW-DF2": -4.43, "optB88-vdW": -4.74, "spread": "0.88 eV (17%)"}, "vibrations": "from the clean face and estimated", "log10_prefactor_per_second_at_400_C": 13.2, "notes_on_the_results": {"doubts": ["Its saddle wasn't followed down to the reactants and the products."]}}, "log10_rate_of_the_fastest_reaction_per_site_per_second": {"r²SCAN+rVV10": [4.1, 4.1, 4.0], "rev-vdW-DF2": [4.1, 4.1, 4.0], "optB88-vdW": [4.1, 4.1, 4.0], "spread": [0.0, 0.0, 0.0]}}, "SiO₂": "It wasn't calculated, since this layer isn't shown to stay at any of these temperatures, by any of the methods."}, "comparison": {"about": "These are calculated steps on ideal slabs, and no forecast of whether or where a film grows, even where the methods agree. A rule that we built on such steps called 22 of 50 published cases of selective deposition rightly (44%), where always saying “no selectivity” gets 25. What follows comes from the same states as the rates above. The precursor's uptake is how often an empty site gains it for at least a second. Where the bound molecule stays that long, every collision is assumed to count, less any that a calculated saddle before that state turns back. Otherwise it's the collisions times the chance of its likeliest reaction that leaves its central atom there. It has a range where a product can fall back or carry that atom off, or where the whole molecule, if it ignored its neighbours, would fill most sites but leaves within a second, as the further step that uses that state up takes a second or no time. Where r²SCAN+rVV10 has a by-product leave within that second, its calculated exit is the further step, and gives no range. By our own criterion the inhibitor stays where a lone molecule takes the layer's form within 100 s at 100 Pa, and then can't return to the gas within a second. A form that loses an H to a metal, or an acidic one to a bare metallic nitride's N or a metal's adsorbed O (whose hop to the metal is assumed), stays instead unless it's over 0.2 eV uphill in free energy, with that H adsorbed or gone as H₂ at 0.1 Pa, and always where we lack the H's energy. The layer is then taken to be complete, unless heat removes one of its molecules, or takes one over the top of a scission on a metal (other than a β hydrogen's), within a second, which may only thin it, and the precursor then has no rate. Nor has it where a form that wouldn't last crosses such a top, or loses one of two fragments other than H, sooner than it returns to the gas. Otherwise, where no form stays the surface is taken to be clean, though a few molecules may still break there, and where only another form does, whose layer wasn't calculated, the precursor has no rate. A layer is full by our own cut-off on what a further molecule gains, and a missing molecule's site is as it was before the inhibitor came. Further bonds, cross-links and reactions of a molecule's leftover ligands are left out, and only a few sorts of loss were searched. A form that has given off a by-product is assumed not to return, though on a hydroxylated oxide it might, by taking a neighbouring OH's proton.", "the_inhibitor's_fate": {"TiN(100)": {"note": "These leave out its decomposition, which has no calculated rate.", "r²SCAN+rVV10": ["stays unless it decomposes", "stays unless it decomposes", "stays unless it decomposes"], "rev-vdW-DF2": ["stays unless it decomposes", "stays unless it decomposes", "stays unless it decomposes"], "optB88-vdW": ["stays unless it decomposes", "stays unless it decomposes", "stays unless it decomposes"]}, "SiO₂": {"r²SCAN+rVV10": ["doesn't stay", "doesn't stay", "doesn't stay"], "rev-vdW-DF2": ["doesn't stay", "doesn't stay", "doesn't stay"], "optB88-vdW": ["doesn't stay", "doesn't stay", "doesn't stay"], "HSE06-D3(BJ)": ["doesn't stay", "doesn't stay", "doesn't stay"], "ωB97M-V": ["reacts too slowly to stay", "doesn't stay", "doesn't stay"]}}, "log10_of_the_precursor's_uptake_on_TiN(100)_over_that_on_SiO₂": {"without the inhibitor": {"r²SCAN+rVV10": [1.0, 1.8, 2.2], "rev-vdW-DF2": [2.0, 2.5, 2.8], "optB88-vdW": [0.0, 0.4, 1.0], "spread": [2.0, 2.1, 1.8]}}, "at_400_C": {"the inhibitor": "By r²SCAN+rVV10, on TiN(100) the inhibitor stays unless it decomposes, and on SiO₂ it doesn't stay. On TiN(100) the layer's form lasts only if the H that it loses is carried off. On TiN(100) no rate is given for the layer's loss by heat. On SiO₂ the inhibitor would react in about 10^3.0 s, so a longer dose or a slightly lower barrier would leave some of it.", "without the inhibitor": "By r²SCAN+rVV10, on TiN(100) the precursor binds by 6.6 eV and stays, and is assumed to be taken up at every collision, which is an upper limit, as any barrier on its way in is left out. On SiO₂ the precursor is taken up by reacting (O–H* + MoCl₅ → O–MoCl₄* + HCl), at about 10^2 s⁻¹. On SiO₂ that reaction may have an easier way than the one that is given, so the rate may be too low. Its calculated uptake is at least tenfold faster on TiN(100) by r²SCAN+rVV10 and rev-vdW-DF2, but within tenfold on the two by optB88-vdW. It's over 1 s⁻¹ on both by all 3 methods."}}, "run_times": {"about": "Measured hours of all the calculations that this pair draws on, most of which other records share. A card is a GPU.", "programs": ["dft", "dft", "PET-MAD-S 1.6.0", "simple-dftd3 1.7"], "r²SCAN+rVV10": {"core_hours": 1741.66}, "rev-vdW-DF2": {"core_hours": 150.51}, "optB88-vdW": {"core_hours": 136.63}, "HSE06-D3(BJ)": {"core_hours": 1.52, "card_hours": 0.11}, "ωB97M-V": {"core_hours": 0.38, "card_hours": 0.12}, "searches, and other runs": {"core_hours": 506.19, "card_hours": 0.25}}}